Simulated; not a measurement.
{"formula": "BaIn2SnBr6", "space_group": "R3", "property": "refractive index and optical absorption", "method": {"name": "r²SCAN+rVV10 by independent particles, moved to HSE06's gap, without excitons, local fields, phonons or spin–orbit coupling", "program": "dft", "known_error": "In our tests on 54 crystals with direct gaps over 1.2 eV, it missed the refractive index measured below the gap by 3% on average, while Abbe numbers were about a quarter too high, and absorption near the edge was often only half the measured."}, "notes": ["The onsets share the error of HSE06's gap. In our tests on 31 oxides and halides of Zn, Cd, Ga, In, Ge, Sn or Sb, HSE06's gap was nearly always narrower than the measured one, by 0.55 eV on average.", "Coordinates of k are in the reciprocal axes of the conventional cell.", "The remaining notes are on the crystal's structure and ground state.", "The gap of a halide in r²SCAN+rVV10 is typically 25 to 35% too narrow, by our tests."], "caution": "The crystal's structure or ground state is in some doubt; see the notes after the results.", "structure": {"cell": {"a": 8.556, "c": 16.397}, "sites": [["Ba", "3a", 0, 0, 0], ["In", "3a", 0, 0, 0.2652], ["In", "3a", 0, 0, 0.7659], ["Sn", "3a", 0, 0, 0.5161], ["Br", "9b", 0.0529, 0.4053, 0.8032], ["Br", "9b", 0.0169, 0.7574, 0.6318]], "relaxed_in": "r²SCAN+rVV10", "starting_structure": "a calculated one from the Alexandria database"}, "values": {"refractive_index_at_long_wavelengths": 2.18, "electronic_permittivity": 4.76, "refractive_index_at_589_nm": 2.32, "refractive_index_at_589_nm_by_polarisation": {"across c": 2.3, "along c": 2.35}, "birefringence_at_long_wavelengths": 0.013, "birefringence_at_589_nm": 0.046, "abbe_number": 11, "onset_of_direct_absorption_at_1_per_μm_eV": 3.03, "onset_above_band_gap_eV": 0.06, "onset_of_direct_absorption_at_10_per_μm_eV": 3.51, "direct_absorption_at_589_nm_per_μm": 0, "efficiency_of_an_ideal_solar_cell_0.5_μm_thick_by_direct_absorption_percent": 4.2}, "ground_state": {"method": "r²SCAN+rVV10", "program": "dft", "energy_above_hull_meV_per_atom": 91, "magnetic_order": "none"}, "notes_on_the_results": {"notes": ["Every transition is moved up by 0.44 eV, which makes the least direct gap 2.98 eV, as in HSE06. That is also its band gap.", "The transition across r²SCAN+rVV10's least direct gap, at the zone-boundary point k = (0, 0, 1.5), is weak: its Kane energy 2|p|²/m is 0.39 eV, as a mean over polarisations (0.00 across c and 1.2 along c). The first transition at that point whose mean Kane energy is 1 eV or more lies 1.00 eV higher.", "Some polarisation reaches 1 per μm at 3.00 eV, and at 3.16 eV all of them do, a spread of 0.17 eV. By axis, it is first reached at 3.16 eV across c and 3.00 eV along c.", "Up to 10 eV, the mean ε₂, smoothed by 0.1 eV, has peaks of 4.0 at 4.0 eV and 8.0 at 5.0 eV.", "Sunlight (AM1.5G) offers 2.0 mA/cm² above the band gap of 2.98 eV, of which a film 500 nm thick on a mirror, with no reflection at its front, absorbs 1.7. With only the radiative loss of a perfect absorber with that gap, a film's efficiency would be 4.2%.", "The remaining notes are on the crystal's structure and ground state.", "The crystal's relaxation moved far from the starting structure."]}, "run_times": {"this_property": ["HSE06 single point with band energies (10 atoms, 3×3×3 k-mesh, bands at 3 k-points): 34 s on 16 vCPUs (Intel Xeon).", "r²SCAN+rVV10 single point with independent-particle optics (10 atoms, 50 k-points, 111 bands, k·p interpolation between the k-points): 70 s on 4 vCPUs (Intel Xeon).", "r²SCAN+rVV10 single point with independent-particle optics (10 atoms, 50 k-points, 1 k-point for the optics, 30 empty bands): 50 s on 4 vCPUs (Intel Xeon).", "Together these used 17 vCPU-minutes."]}}